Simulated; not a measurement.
{"formula": "Rb3OCl", "space_group": "Pnma", "property": "orbital make-up of the electronic states", "method": {"name": "r²SCAN+rVV10, with Löwdin's projections of the states", "program": "our DFT code", "known_error": "In our tests on 61 crystals, our DFT code and VASP agreed within 0.05 eV on a centre and 1 point on a share nine times in ten, but another choice of orbitals often changes a share by 10 to 60% of itself, and typically moves a centre by 0.1 eV, or by 0.3 for an early metal's d and 0.7 for a metal's p."}, "notes": ["Our DFT code projects the states on free atoms' orbitals, made orthogonal by Löwdin's method, and our own script averages over energy, so counts and shares are approximate.", "A shell's centre is the mean energy of the middle 80% of its filled states, over all its element's atoms, and its marks are the means around their 10% and 90% points. Its count includes its share of the bonds, so a formally empty shell has one too.", "What a shell has below the lowest energy that is counted, as in the 2s bands of N, O and F, is left out, so its count can be short.", "Energies are from the valence-band top, and states are counted down to −12 eV, or −17 for Rb 4p. A shell may have gaps between its marks, so its centre is a mean and needn't be a level. Weight in a distant band can pull a mark far out, and the centre too.", "The shares of the highest filled and the lowest empty state are means over any states that are degenerate with them. Those within 0.3 eV can differ, since a flatter band nearby can outweigh that state.", "These states are calculated without spin–orbit coupling, which would split Rb 4p.", "The remaining notes are on the crystal's structure and ground state.", "The gap in r²SCAN+rVV10 is typically 20 to 30% too narrow, by our tests."], "caution": "Some of these results are doubtful; see the notes after them.", "structure": {"cell": {"a": 8.578, "b": 4.293, "c": 15.475}, "sites": [["Rb", "4c", 0.0227, 0.25, 0.0972], ["Rb", "4c", 0.1668, 0.25, 0.5031], ["Rb", "4c", 0.3049, 0.25, 0.7887], ["O", "4c", 0.1747, 0.25, 0.9383], ["Cl", "4c", 0.408, 0.25, 0.1741]], "relaxed_in": "r²SCAN+rVV10", "starting_structure": "a calculated one from the Materials Project"}, "values": {"filled_shells": {"Rb 4p": {"electrons_per_atom": 6.0, "centre_eV": -11.18, "lower_mark_eV": -11.7, "upper_mark_eV": -10.6}, "O 2p": {"electrons_per_atom": 5.4, "centre_eV": -0.22, "lower_mark_eV": -0.5, "upper_mark_eV": -0.1}, "Cl 3p": {"electrons_per_atom": 5.8, "centre_eV": -4.08, "lower_mark_eV": -4.3, "upper_mark_eV": -3.9}}, "shares_within_0.3_eV_of_the_valence_band_top_percent": {"O 2p": 90, "the rest": 9}, "shares_within_0.3_eV_of_the_conduction_band_bottom_percent": {"O 2p": 2, "Cl 3p": 1, "the rest": 97}, "shares_of_the_highest_filled_state_percent": {"O 2p": 93, "the rest": 7}, "shares_of_the_lowest_empty_state_percent": {"the rest": 99}}, "ground_state": {"method": "r²SCAN+rVV10", "program": "our DFT code", "energy_above_hull_meV_per_atom": 0, "magnetic_order": "none"}, "notes_on_the_results": {"notes": ["The highest energy at which Rb 4p holds most of the states is −10.56 eV, and the next band begins 6.10 eV above that.", "The rest of the states lies in shells that aren't named, such as most elements' outer s, or in no orbital, as between the atoms. At the conduction-band bottom it is so large that the named shells are a poor description. Most metals' empty p shells aren't projected on, so their neighbours' counts and shares take in part of that weight.", "The remaining notes are on the crystal's structure and ground state.", "Learned potentials relaxed some other structures of this formula and put them higher, and DFT didn't calculate them, so one may still be lower."]}, "run_times": {"this_property": ["Our DFT code, r²SCAN+rVV10 single point with density of states (20 atoms, 54 k-points, 364-point k-mesh for the density of states): 87 s on 16 vCPUs (Intel Xeon)."]}}